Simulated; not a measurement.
{"material": "amorphous SiO₂/largely crystalline HfO₂ with an oxide layer of Pa", "family": "dipole layers between amorphous silica and largely crystalline hafnia", "design": {"dopant": "Pa", "codopant": null, "share": 50}, "added_cations_1e14_per_cm2": {"Pa": 7.26}, "method": "Learned potentials made this structure. NEP89 quenched the two films, and PET-MAD relaxed them, and then, with every mass set to 25 u, melted the middle of the stack at 5000 K, held it at 3200 K for 4.5 ps, cooled it to 1400 K in 9 ps and then to 100 K, and relaxed it. r²SCAN at 500 eV (PAW, Γ point, dipole correction) then relaxed it for up to 12 steps, towards 0.12 eV/Å. Atoms tagged 0 stayed where the potentials put them, and those tagged 2 moved as one body. The undoped stacks' and crystalline oxides' values were calculated beforehand in the DFT code, with the same PAW files. A threshold shift is the vacuum step of a blank, which is the same stack with a layer of HfO₂, less this stack's.", "check_against_measurements": "This method missed its check: for six elements, differences between mean shifts were 0.32 V off, where 0.25 was allowed and predicting no change gives 0.44. That supports a large change's direction, and not its size. The other quantities are unchecked. No measured shift was compared for Pa.", "limits": "There is no silicon channel, gate metal or fixed charge, and the layer was put at the interface by hand. The potentials have no explicit long-range electrostatics. PET-MAD's energies favour large dipoles more than r²SCAN's do, so it probably exaggerates differences between layers. The slab's free faces can set its gap. The melt's height is fixed by an assumed volume for each oxide, which the added thickness mostly repeats.", "note": "This is one small glass. Its step scatters from glass to glass by 0.6 to 1.2 V, depending on the layer, so only the mean of many is a prediction. A state's shares are as the DFT code divides it among the atoms, and another division would give other shares.", "zero_of_the_shifts": "The blank only adds HfO₂ to HfO₂, which should shift nothing, yet its vacuum step lies 0.26 ± 0.05 V from that of the stack with no layer, for an unknown cause. So the zero of these shifts is unsure by about that much, and those from the blank were mostly more negative than the measured ones.", "threshold_shift_of_all_cells_V": {"mean": -0.263, "standard_error": 0.056, "cells": 127, "mean_from_the_stack_with_no_layer": 0.001}, "r2SCAN": {"vacuum_step_hafnia_less_silica_eV": -2.469, "slab_gap_eV": 0.844, "highest_filled_state_shares": {"O": 0.94, "Si": 0.06, "Hf": 0.0, "Pa": 0.0}, "lowest_empty_state_shares": {"O": 0.11, "Si": 0.0, "Hf": 0.0, "Pa": 0.89}, "threshold_shift_V": 0.546, "largest_force_left_eV_per_angstrom": 0.251, "dopants": {"Pa": {"effective_coordination_number": 5.27, "oxygen_bond_angstrom": 2.172, "share_of_its_oxygens_on_Si": 0.46, "share_of_its_oxygens_on_Hf": 0.51}}, "Si_O_Si_bridges": 38, "oxygens_on_one_Si": 20, "O_O_bonds": 0}, "structure_from_the_learned_potentials": {"cell_angstrom": [10.5, 10.5, 30.0], "elements": "O O O O O Si O Si O O O O Si O Si O Si O Si O O O O Si O Si Si Si O Si O O O Si O Si Si O Si Si O O Si O O Si O Si O O O O O O O Si Si O O O O Si O O O O O O Si O O Si O O O O Hf O Hf Hf Hf Hf O O O O O O O Hf O O O O O O Hf O Hf Hf O O O O O O Hf O O O O Hf O Hf O O O Hf O Hf O O O O Hf O O O O O Hf Hf Hf O O Hf Hf O O Hf O Hf Hf Hf O Pa Pa Pa O O Pa Pa O O O O Pa O O O O O O O O O Pa O Pa O O O", "tags": "1110100010101001100111111110100100011111110100100011001110100000010000101121112222212122212111212212111121221121212122222211221222121111121121121111111111111111111111111111", "positions_angstrom": [[7.05, 1.11, 9.784], [2.635, 7.358, 9.845], [5.99, 9.222, 9.478], [7.817, 4.798, 8.13], [0.422, 2.968, 9.955], [1.522, 1.25, 6.38], [5.402, 3.393, 7.873], [4.64, 0.647, 6.511], [2.615, 10.404, 12.254], [2.52, 8.545, 5.559], [1.49, 8.321, 13.551], [1.077, 5.396, 6.86], [5.68, 0.314, 9.509], [9.558, 6.74, 8.091], [8.636, 4.002, 6.974], [9.547, 0.847, 9.245], [9.662, 5.308, 17.075], [3.071, 0.876, 6.265], [10.462, 2.067, 8.733], [9.492, 10.36, 20.725], [4.304, 9.248, 16.642], [7.504, 6.998, 9.537], [6.619, 8.173, 20.5], [8.995, 5.388, 14.188], [8.655, 3.769, 14.011], [7.065, 0.017, 15.079], [3.123, 0.641, 10.911], [1.106, 8.886, 6.277], [8.271, 9.511, 15.468], [4.436, 5.568, 5.878], [0.708, 10.421, 5.817], [8.845, 1.33, 11.727], [4.964, 9.688, 5.877], [10.241, 6.297, 6.672], [1.336, 2.779, 5.774], [5.087, 8.461, 15.42], [3.006, 5.946, 10.634], [9.49, 6.403, 18.274], [1.691, 9.917, 13.458], [8.45, 0.541, 10.38], [0.028, 5.81, 13.917], [9.271, 5.194, 10.35], [2.011, 4.146, 6.406], [8.318, 9.425, 10.594], [1.316, 8.785, 7.903], [4.153, 4.334, 8.358], [4.04, 4.904, 9.855], [5.995, 3.208, 6.349], [0.04, 7.7, 5.894], [4.352, 5.691, 7.499], [6.379, 7.924, 11.683], [7.471, 1.17, 14.0], [7.597, 3.036, 6.243], [9.241, 5.176, 6.005], [2.703, 10.122, 9.69], [1.393, 3.296, 11.18], [7.115, 8.354, 10.282], [9.753, 3.099, 7.715], [9.615, 1.574, 15.549], [5.626, 4.54, 5.484], [3.855, 8.33, 7.798], [4.02, 8.399, 6.168], [4.667, 7.1, 5.432], [5.421, 1.825, 5.745], [1.115, 1.322, 7.924], [4.73, 0.721, 10.775], [2.792, 3.655, 7.759], [5.012, 0.698, 8.095], [2.661, 8.774, 8.821], [3.067, 4.83, 5.364], [3.758, 6.302, 12.051], [8.626, 5.834, 9.06], [0.823, 1.834, 19.169], [5.725, 0.208, 20.984], [2.336, 1.952, 24.634], [4.251, 4.445, 18.466], [4.69, 8.575, 20.803], [5.896, 5.654, 21.028], [7.586, 8.349, 24.207], [2.334, 5.763, 23.112], [0.585, 8.35, 24.21], [0.586, 3.099, 24.21], [7.586, 6.876, 22.819], [4.591, 2.124, 14.929], [0.585, 9.601, 22.625], [2.032, 2.339, 16.561], [0.586, 1.628, 22.82], [5.836, 7.204, 24.634], [0.586, 4.351, 22.627], [2.931, 8.124, 18.159], [9.333, 9.643, 24.581], [2.022, 6.167, 18.394], [2.256, 5.71, 21.069], [7.884, 9.072, 18.449], [9.334, 1.952, 24.633], [4.18, 1.652, 18.252], [4.086, 8.349, 24.211], [7.584, 1.626, 22.819], [4.057, 1.432, 20.207], [5.835, 5.763, 23.112], [9.388, 3.759, 17.461], [2.844, 3.148, 20.403], [6.966, 6.523, 18.06], [2.325, 10.431, 14.894], [2.335, 7.202, 24.636], [6.417, 7.584, 15.793], [5.834, 0.514, 23.109], [9.335, 7.202, 24.635], [0.615, 5.228, 16.38], [3.902, 9.636, 19.391], [4.083, 4.349, 22.628], [0.663, 6.424, 19.962], [7.585, 9.6, 22.624], [7.622, 9.992, 20.173], [4.083, 9.599, 22.626], [9.687, 0.386, 17.897], [2.333, 9.644, 24.584], [2.334, 0.514, 23.11], [0.586, 6.877, 22.82], [9.335, 0.514, 23.108], [5.835, 1.953, 24.634], [5.834, 4.395, 24.586], [5.365, 2.939, 20.699], [9.328, 2.671, 21.16], [7.585, 3.098, 24.21], [4.085, 1.627, 22.821], [1.23, 8.353, 19.564], [4.085, 6.875, 22.823], [7.583, 4.35, 22.626], [2.332, 4.394, 24.587], [7.551, 6.294, 19.953], [9.335, 5.763, 23.111], [0.738, 10.402, 19.597], [0.224, 0.143, 13.599], [8.66, 5.804, 15.841], [9.662, 1.943, 13.372], [4.075, 4.839, 20.451], [9.335, 4.392, 24.583], [2.089, 7.71, 16.231], [7.418, 3.026, 20.787], [5.836, 9.644, 24.583], [0.724, 2.98, 20.74], [8.137, 7.892, 16.914], [4.085, 3.098, 24.211], [7.482, 1.451, 19.4], [8.228, 2.049, 17.379], [6.239, 3.076, 14.126], [2.1, 4.155, 17.623], [3.132, 4.948, 15.898], [9.332, 6.238, 20.944], [5.77, 6.336, 12.858], [0.082, 10.187, 16.086], [4.358, 6.905, 17.27], [4.237, 7.532, 14.407], [0.666, 2.951, 12.597], [0.531, 4.444, 19.451], [3.571, 0.852, 16.435], [5.505, 5.072, 14.682], [7.592, 4.353, 19.43], [1.825, 10.102, 17.684], [1.85, 4.864, 11.106], [6.011, 4.139, 12.411], [5.715, 9.756, 14.59], [6.724, 0.788, 16.495], [10.102, 8.296, 16.526], [3.982, 7.062, 19.819], [5.496, 5.373, 16.876], [2.594, 2.17, 10.94], [1.967, 6.521, 14.678], [6.74, 3.502, 16.432], [7.827, 6.202, 13.432], [2.244, 0.582, 20.962]]}, "structure_after_r2SCAN": {"cell_angstrom": [10.5, 10.5, 30.0], "elements": "O O O O O Si O Si O O O O Si O Si O Si O Si O O O O Si O Si Si Si O Si O O O Si O Si Si O Si Si O O Si O O Si O Si O O O O O O O Si Si O O O O Si O O O O O O Si O O Si O O O O Hf O Hf Hf Hf Hf O O O O O O O Hf O O O O O O Hf O Hf Hf O O O O O O Hf O O O O Hf O Hf O O O Hf O Hf O O O O Hf O O O O O Hf Hf Hf O O Hf Hf O O Hf O Hf Hf Hf O Pa Pa Pa O O Pa Pa O O O O Pa O O O O O O O O O Pa O Pa O O O", "tags": "1110100010101001100111111110100100011111110100100011001110100000010000101121112222212122212111212212111121221121212122222211221222121111121121121111111111111111111111111111", "positions_angstrom": [[7.135, 1.125, 9.791], [2.66, 7.38, 9.846], [6.057, 9.262, 9.399], [7.817, 4.798, 8.13], [0.364, 2.908, 10.006], [1.522, 1.25, 6.38], [5.402, 3.393, 7.873], [4.64, 0.647, 6.511], [2.745, 10.705, 12.18], [2.52, 8.545, 5.559], [1.93, 8.302, 13.092], [1.077, 5.396, 6.86], [5.769, 0.351, 9.458], [9.558, 6.74, 8.091], [8.636, 4.002, 6.974], [9.562, 0.789, 9.106], [10.186, 5.189, 16.532], [3.071, 0.876, 6.265], [10.462, 2.067, 8.733], [9.924, 10.009, 20.564], [4.588, 9.068, 16.237], [7.395, 6.971, 9.552], [7.125, 7.683, 20.139], [9.396, 5.418, 13.682], [8.986, 3.788, 13.634], [7.398, -0.037, 14.864], [3.226, 0.747, 10.753], [1.106, 8.886, 6.277], [8.597, 9.478, 15.284], [4.436, 5.568, 5.878], [0.708, 10.421, 5.817], [9.103, 1.267, 11.608], [4.964, 9.688, 5.877], [10.241, 6.297, 6.672], [1.336, 2.779, 5.774], [5.481, 8.329, 15.06], [3.022, 5.951, 10.575], [10.052, 6.169, 17.838], [1.946, 9.898, 13.283], [8.55, 0.512, 10.304], [0.43, 5.83, 13.416], [9.124, 5.258, 10.419], [2.011, 4.146, 6.406], [8.401, 9.4, 10.521], [1.316, 8.785, 7.903], [4.153, 4.334, 8.358], [4.144, 4.953, 9.851], [5.995, 3.208, 6.349], [0.04, 7.7, 5.894], [4.352, 5.691, 7.499], [6.419, 8.03, 11.657], [7.781, 1.106, 13.762], [7.597, 3.036, 6.243], [9.241, 5.176, 6.005], [2.743, 10.133, 9.662], [1.506, 3.29, 11.042], [7.155, 8.408, 10.218], [9.753, 3.099, 7.715], [9.824, 1.556, 15.329], [5.626, 4.54, 5.484], [3.855, 8.33, 7.798], [4.02, 8.399, 6.168], [4.667, 7.1, 5.432], [5.421, 1.825, 5.745], [1.115, 1.322, 7.924], [4.827, 0.754, 10.711], [2.792, 3.655, 7.759], [5.012, 0.698, 8.095], [2.661, 8.774, 8.821], [3.067, 4.83, 5.364], [3.764, 6.18, 12.022], [8.626, 5.834, 9.06], [1.259, 1.332, 19.153], [6.193, -0.285, 20.666], [2.859, 1.43, 24.309], [4.671, 4.162, 18.032], [5.168, 8.062, 20.434], [6.578, 4.98, 20.647], [8.108, 7.827, 23.882], [2.857, 5.241, 22.787], [1.108, 7.828, 23.885], [1.108, 2.577, 23.884], [8.109, 6.354, 22.494], [4.958, 2.034, 14.441], [1.108, 9.079, 22.3], [2.529, 2.026, 16.263], [1.109, 1.106, 22.494], [6.359, 6.682, 24.308], [1.109, 3.829, 22.302], [3.187, 7.957, 17.685], [9.856, 9.121, 24.255], [2.46, 6.002, 17.945], [2.594, 5.047, 20.671], [8.472, 8.755, 18.205], [9.857, 1.43, 24.308], [4.648, 1.208, 17.906], [4.609, 7.827, 23.885], [8.107, 1.105, 22.494], [4.575, 0.953, 19.849], [6.357, 5.241, 22.786], [9.752, 3.676, 16.834], [3.337, 2.614, 20.076], [7.496, 6.195, 17.636], [2.603, 10.251, 14.748], [2.858, 6.681, 24.31], [6.789, 7.509, 15.573], [6.357, -0.008, 22.784], [9.858, 6.68, 24.31], [1.149, 5.038, 15.845], [4.416, 9.087, 18.988], [4.606, 3.827, 22.303], [1.153, 6.035, 19.522], [8.108, 9.078, 22.298], [8.085, 9.637, 19.896], [4.606, 9.077, 22.301], [9.868, 0.487, 17.584], [2.856, 9.122, 24.258], [2.857, -0.008, 22.785], [1.108, 6.355, 22.495], [9.858, -0.008, 22.783], [6.358, 1.431, 24.309], [6.357, 3.873, 24.26], [5.842, 2.469, 20.312], [9.828, 2.495, 20.751], [8.108, 2.577, 23.885], [4.608, 1.105, 22.495], [1.725, 7.951, 19.368], [4.608, 6.354, 22.498], [8.106, 3.828, 22.301], [2.855, 3.872, 24.261], [8.047, 5.878, 19.516], [9.858, 5.242, 22.785], [1.278, 9.974, 19.638], [0.458, 0.036, 13.529], [9.193, 5.847, 15.367], [9.963, 1.87, 13.236], [4.6, 4.299, 20.08], [9.857, 3.87, 24.258], [2.502, 7.502, 15.72], [7.891, 2.75, 20.452], [6.358, 9.123, 24.257], [1.225, 2.871, 20.324], [8.618, 7.748, 16.544], [4.608, 2.577, 23.886], [7.901, 1.099, 19.183], [8.479, 2.08, 17.198], [6.672, 3.025, 13.798], [2.612, 4.003, 17.108], [3.78, 4.806, 15.561], [9.827, 5.694, 20.527], [6.257, 6.045, 12.133], [0.457, 10.273, 15.985], [4.798, 6.808, 17.153], [4.686, 7.327, 14.095], [1.012, 2.877, 12.534], [1.089, 4.06, 18.744], [4.181, 0.718, 15.968], [6.096, 5.032, 14.16], [8.083, 3.829, 18.844], [2.087, 9.792, 17.542], [1.841, 4.873, 10.887], [6.36, 3.982, 11.93], [6.052, 9.699, 14.33], [6.931, 0.778, 16.209], [10.544, 8.318, 16.217], [4.536, 6.398, 19.772], [5.854, 5.364, 16.412], [2.75, 2.288, 10.614], [2.466, 6.482, 14.063], [7.03, 3.462, 15.994], [8.195, 6.24, 12.985], [2.921, -0.048, 20.7]]}, "run_times": ["melt and quench of 2 cells with the learned potential PET-MAD, 64 runs (172 atoms): 2,159 to 5,336 s each on 4 vCPUs (AMD EPYC, Intel Xeon).", "r²SCAN relaxation, 128 runs (172 atoms): 265 to 5,356 s each on 16 vCPUs (AMD EPYC, Intel Xeon).", "HSE06 single point, 4 runs (172 atoms): 489 to 1,378 s each on 16 vCPUs (AMD EPYC, Intel Xeon)."]}